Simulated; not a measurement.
{"formula": "Sr3SiO5", "space_group": "P4/ncc", "property": "pair of antisites", "of": {"defect": "Si and Sr on each other's sites", "charge": 0}, "method": {"name": "r²SCAN supercell, relaxed in a fixed cell", "program": "dft", "known_error": "It wasn't checked against measurement; in seven tests a larger cell changed it by up to 0.34 eV, and may change it by more where the two atoms aren't neighbours or leave their sites."}, "notes": ["Two nearby atoms of unlike elements, from among Si and Sr, were exchanged in a supercell of 72 atoms that repeats every 9.8 Å, and all atoms were relaxed in the fixed cell.", "Only the neutral defect was calculated, though in a crystal with a gap a charged one may cost less.", "An element's sites are numbered in the order in which the structure lists them.", "The remaining notes are on the crystal's structure and ground state.", "The gap in r²SCAN is typically 20 to 30% too narrow, by our tests."], "caution": "The crystal's structure or ground state is in some doubt; see the notes after the results.", "structure": {"origin_choice": 2, "cell": {"a": 6.954, "c": 10.789}, "sites": [["Sr", "4c", 0.25, 0.25, 0.0088], ["Sr", "8f", 0.0615, 0.9385, 0.25], ["Si", "4b", 0.75, 0.25, 0], ["O", "4c", 0.25, 0.25, 0.2797], ["O", "16g", 0.0911, 0.6519, 0.4079]], "relaxed_in": "r²SCAN", "starting_structure": "a measured one from the Crystallography Open Database"}, "values": {"energy_to_exchange_two_nearby_atoms_eV": 7.12}, "ground_state": {"method": "r²SCAN", "program": "dft", "energy_above_hull_meV_per_atom": 6, "magnetic_order": "none"}, "notes_on_the_results": {"notes": ["The cheapest pair is Si–Sr1 (3.48 Å), whose exchange takes 7.12 eV.", "The mean distance to the atoms that were nearest to each site goes from 1.63 to 2.26 Å with Sr on Si's site (4 O) and from 2.60 to 2.06 Å with Si on Sr1's site (5 O, which end at 1.58 to 3.73 Å). The distances that shorten by 0.4 Å or more, to under 3.6 Å, are 1 O–Si from 2.63 to 1.58 Å, 1 O–Si from 2.47 to 1.62 Å, 2 O–Si from 2.63 to 1.69 Å, 1 O–Sr from 3.20 to 2.52 Å, 4 O–Sr from 3.02 to 2.60 Å, 2 O–Sr from 3.20 to 2.78 Å and 23 more, which may include new bonds. Besides, 1 Si, 2 Sr and 7 O move by 0.7 to 1.7 Å.", "The crystal's gap in r²SCAN is 4.65 eV, and the swap leaves no level deep in it, and no free electrons or holes. Its filled levels lie up to about 0.3 eV above the valence band.", "A learned potential (PET-OMat) gave DFT its first guesses, and found no other low minimum by pushing the atoms around this pair, leaving aside any in which it goes back. Also relaxed: Si–Sr2 (3.27 Å) from a pushed guess, 0.17 eV higher; Si–Sr2 (3.27 Å) from its first guess, 0.21 eV higher.", "The remaining notes are on the crystal's structure and ground state.", "Learned potentials relaxed some other structures of this formula and put them higher, and DFT didn't calculate them, so one may still be lower."]}, "run_times": {"this_property": ["The learned potential PET-OMat, relaxations of a supercell with an antisite pair (72 atoms, 2 defect positions): 88 s on 16 vCPUs (Intel Xeon).", "r²SCAN relaxation in a fixed cell, 4 runs (72 atoms, 8 k-points): from 39 s (7 steps) to 54 s (10 steps) on 16 vCPUs (AMD EPYC), summing to 3.0 min.", "r²SCAN single point, 7 runs (72 atoms): from 32 s (8 k-points, spin-polarised) to 47 s (3×3×3 k-mesh) on 16 vCPUs (AMD EPYC), summing to 4.6 min.", "r²SCAN single point, 2 runs (36 atoms): 18 s (16 k-points) and 27 s (54 k-points) on 4 vCPUs (AMD EPYC).", "Together these used 2.5 vCPU-hours.", "Its runs, timed or not, include those on the perfect crystal."]}}